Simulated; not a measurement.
{"formula": "MgZn2N2", "space_group": "P-3m1", "property": "relaxed structure and formation energy", "method": {"name": "r²SCAN", "program": "dft", "known_error": "On compounds other than oxides and halides in our tests, it missed measured formation enthalpies by 0.06 eV per atom and volumes by 1.6% on average. Its competing phases and elements may have used any of our builds. Put on one zero, their energies agreed within 0.13 meV per atom in nine of ten, but about one magnetic run in fifty ended in another state."}, "notes": ["A learned potential took the relaxation's first steps, and DFT finished it. No distortion of lower symmetry was looked for, except any that an order of spins or orbitals brings, so the crystal may be unstable against one.", "The hull is built from a list of measured and predicted phases of these elements, in the same method. Most of those were relaxed by a learned potential and then loosely by DFT, which in a few left the potential's cell as it was.", "The formation energy is relative to hcp Mg, hcp Zn and N₂ molecules.", "Our list of phases has no other structure of this formula, so none was compared.", "The relaxed crystal is itself among the listed phases, one from the Materials Project."], "caution": "Some of these results are doubtful; see the notes after them.", "values": {"formation_energy_eV_per_atom": -0.324, "energy_above_hull_meV_per_atom": 30, "cohesive_energy_eV_per_atom": 3.17, "band_gap_eV": 0.69, "gap_is_direct": true, "least_direct_gap_eV": 0.69, "density_g_per_cm3": 5.6, "volume_Å3_per_atom": 10.87, "magnetic_order": "none", "dimensions_of_bonding": 3, "is_polar": false, "nearest_neighbours_Å": {"Zn–N": 2.02, "Mg–N": 2.33}, "neighbours": {"Mg": "6 N at 2.33 Å and 6 Zn at 2.76 Å [MgN₆ octahedron]", "Zn": "4 N (3 at 2.02 and 1 at 2.40 Å), 3 Zn at 2.59 Å and 3 Mg at 2.76 Å [ZnN₄ tetrahedron, uneven bonds]", "N": "4 Zn (3 at 2.02 and 1 at 2.40 Å) and 3 Mg at 2.33 Å"}, "shortest_distances_of_other_pairs_Å": {"Mg–Mg": 3.31}, "lowest_mixture_of_other_formulas": [{"formula": "Mg3Zn3N4", "space_group": "I2_13", "share_of_atoms": 0.667, "formation_energy_eV_per_atom": -0.517, "structure_is_from": "our own calculations"}, {"formula": "Zn3N2", "space_group": "Ia-3", "share_of_atoms": 0.333, "formation_energy_eV_per_atom": -0.029, "structure_is_from": "the Materials Project"}], "energy_above_that_mixture_meV_per_atom": 30}, "structure": {"cell": {"a": 3.309, "c": 5.73}, "sites": [["Mg", "1a", 0, 0, 0], ["Zn", "2d", "1/3", "2/3", 0.3476], ["N", "2d", "1/3", "2/3", 0.7665]], "relaxed_in": "r²SCAN", "before_relaxation": {"source": "a calculated one from the Alexandria database", "space_group": "P-3m1", "cell": {"a": 3.346, "c": 5.822}, "sites": [["Mg", "1a", 0, 0, 0], ["Zn", "2d", "1/3", "2/3", 0.3463], ["N", "2d", "1/3", "2/3", 0.7685]]}}, "notes_on_the_results": {"notes": ["With a gap as narrow as this crystal's, r²SCAN can put the wrong valley lowest, as it does in Ge.", "Through its 6 N, Mg shares edges with 6 Mg and 6 Zn, and corners with 12 Zn. Through its 4 N, Zn shares edges with 3 Mg and 3 Zn, and corners with 6 Mg and 6 Zn (Zn–N–Zn 110°).", "No moments survive from a start with parallel spins.", "The band gap is direct, at Γ.", "At its size, the gap in r²SCAN is typically 20 to 40% too narrow, by our tests, and can be under half the real one."]}, "run_times": {"relaxation_and_ground_state": ["The learned potential PET-MAD, first guess at the structure, which DFT may not use (5 atoms): 11 s on 4 vCPUs (Intel Xeon).", "r²SCAN single point, 3 runs (5 atoms): from 3 s (196 k-points, spin-polarised) to 9 s (1,152 k-points) on 4 vCPUs, summing to 16 s.", "r²SCAN relaxation (5 atoms, 375 k-points, 5 steps): 5 s on 4 vCPUs (Intel Xeon 6975P-C).", "r²SCAN single point with band energies, 2 runs (5 atoms, 450 k-points): 5 s (bands at 4 k-points) and 7 s (bands at 274 k-points) on 4 vCPUs (AMD EPYC).", "Together these used 2.9 vCPU-minutes."]}}